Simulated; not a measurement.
{"formula": "Rb(H2SO4)(HSO4)", "space_group": "P2_1/c", "property": "band gap under pressure", "method": {"name": "r²SCAN, from cells of slightly less and more volume with the shape and atoms relaxed, at 0 K", "program": "dft", "known_error": "In our tests of r²SCAN on nine mostly stiff crystals without moments, the gap's dE/d ln V was on average 1.0 eV from the measured one and its dE/dP 7 meV per GPa, though a soft crystal's error per GPa can be many times that."}, "notes": ["The remaining notes are on the crystal's structure and ground state.", "The gap in r²SCAN is typically 20 to 30% too narrow, by our tests."], "values": {"gap_slope_with_pressure_meV_per_GPa": 186, "gap_slope_with_log_volume_eV": -2.92, "least_direct_gap_slope_with_log_volume_eV": -2.97, "hydrostatic_bulk_modulus_GPa": 15.7}, "structure": {"cell": {"a": 7.361, "b": 12.419, "c": 7.914, "beta": 93.5}, "sites": [["Rb", "4e", 0.218, 0.0609, 0.1634], ["H", "4e", 0.1055, 0.7455, 0.6003], ["H", "4e", 0.33, 0.544, 0.113], ["H", "4e", 0.4747, 0.6549, 0.7574], ["S", "4e", 0.2466, 0.1124, 0.6792], ["S", "4e", 0.2526, 0.6984, 0.3222], ["O", "4e", 0.1056, 0.0734, 0.7804], ["O", "4e", 0.0861, 0.699, 0.1894], ["O", "4e", 0.178, 0.6526, 0.4728], ["O", "4e", 0.218, 0.2085, 0.5819], ["O", "4e", 0.2975, 0.0244, 0.5492], ["O", "4e", 0.3129, 0.69, 0.8477], ["O", "4e", 0.3942, 0.6316, 0.2538], ["O", "4e", 0.418, 0.122, 0.8023]], "relaxed_in": "r²SCAN", "starting_structure": "a calculated one from the Materials Project"}, "ground_state": {"method": "r²SCAN", "program": "dft", "energy_above_hull_meV_per_atom": 0, "band_gap_eV": 6.58, "magnetic_order": "none"}, "notes_on_the_results": {"notes": ["With 2% less and more volume (steps of 0.02 in ln V), and the shape and atoms relaxed, the pressure changes by +0.34 and −0.29 GPa, which is a bulk modulus of 15.7 GPa. Each 1% of volume changes a by 0.44%, b by 0.26% and c by 0.29%, and the angles too.", "The r²SCAN gap changes by +60 meV when squeezed and by −57 meV when stretched, so dE/d ln V is −2.92 eV and dE/dP is 186.0 meV per GPa.", "The least direct gap changes by +61 meV when squeezed and by −58 meV when stretched, so its dE/d ln V is −2.97 eV and its dE/dP is 189.3 meV per GPa."]}, "run_times": {"this_property": ["r²SCAN relaxation in a fixed cell, 9 runs (56 atoms, 60 k-points): from 41 s (2 steps) to 3.6 min (9 steps) on 16 vCPUs (Intel Xeon), summing to 16 min.", "r²SCAN single point with band energies, 3 runs (56 atoms, 16 k-points, bands at 41 k-points): 14 s to 2.0 min each on 16 vCPUs, summing to 2.8 min.", "Together these used 5.1 vCPU-hours."]}}